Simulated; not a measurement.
{"formula": "Na4TlCu3F12", "space_group": "Im-3", "property": "magnetic ground state among collinear orders", "method": {"name": "r²SCAN+U (U = 3 eV on Cu)", "program": "dft", "known_error": "It can choose the wrong order, or give one to a crystal that really has none, and on three antiferromagnets of divalent Cu in our tests, r²SCAN with a U made the strongest coupling 1.3 to 1.9 times the measured one. Its competing phases and elements may have used any of our builds. Put on one zero, their energies agreed within 0.13 meV per atom in nine of ten, but about one magnetic run in fifty ended in another state."}, "notes": ["The moments are spins alone, and a site's is that within a sphere whose radius is about 0.4 of its atom's shortest bond.", "The values with spin–orbit coupling rest on a further run, with no atom moved and the spins started along c. All the others leave it out.", "The polarisation is averaged over about 0.1 eV."], "caution": "Some of these results are doubtful; see the notes after them.", "values": {"magnetic_order": "ferromagnetic", "kind_of_order_is_decided_in_this_method": false, "net_moment_μB_per_formula_unit": 2.0, "magnetisation_T": 0.089, "site_moments_μB": {"Cu": 0.6}, "spin_polarisation_at_fermi_level_percent": 100, "whole_band_gap_of_the_insulating_spin_eV": 2.95, "with_spin_orbit": {"sizes_of_spin_moments_μB": {"Cu": 0.6}, "net_spin_moment_μB_per_formula_unit": 2.0}, "without_it_on_the_same_k_points": {"sizes_of_spin_moments_μB": {"Cu": 0.6}, "net_spin_moment_μB_per_formula_unit": 2.0}, "list_of_orders": [{"order": "spins opposed in 2/3 of the Cu–Cu pairs at 4.04 Å", "energy_meV_per_magnetic_atom": 0.0}, {"order": "parallel spins", "energy_meV_per_magnetic_atom": 0}, {"order": "spins opposed in all of the Cu–Cu pairs at 4.04 Å", "energy_meV_per_magnetic_atom": 0.1}, {"order": "spins opposed in 1/3 of the Cu–Cu pairs at 4.04 Å", "energy_meV_per_magnetic_atom": 0.1}]}, "structure": {"cell": {"a": 8.075}, "sites": [["Na", "8c", 0.25, 0.25, 0.25], ["Tl", "2a", 0, 0, 0], ["Cu", "6b", 0, 0.5, 0.5], ["F", "24g", 0, 0.1595, 0.3363]], "relaxed_in": "r²SCAN+U (U = 3 eV on Cu)", "starting_structure": "a calculated one from the Alexandria database"}, "ground_state": {"method": "r²SCAN+U", "program": "dft", "energy_above_hull_meV_per_atom": 101}, "notes_on_the_results": {"notes": ["By their coarse meshes of k-points, the list's energies can be several meV off.", "The magnetic order is undecided, since the lowest states are too close to rank with confidence. One of them has a net moment of 0.7 μB per formula unit, and the values are for another.", "This is the lowest state found from five collinear starts. The list's distances and energies, per Cu, are from rougher runs with fewer k-points, on the structure relaxed from parallel spins. With the full k-points, and relaxed only where that promised a gain, the best other state lies within 0.1 meV per Cu of it. The list leaves out the state without moments, which lies at +479.", "The electrons with a U may settle in several states, and this is the lowest that a search found in this cell.", "The ground state's Fermi level lies less than 0.1 eV below a gap of about 2.7 eV, with 1 hole between them for every 20 atoms. A functional without exact exchange, or a high symmetry, can spread out a carrier that the real crystal traps. It is a half-metal, with its gap in the minority spin.", "The crystal comes out as a metal with its U, which suits insulators: a U favours moments, and an order of charges or orbitals that would open a gap can be missed."]}}